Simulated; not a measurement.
{"formula": "Sc4PtGaO", "space_group": "Cmcm", "property": "optical response and colour of a metal", "method": {"name": "r²SCAN", "program": "dft", "known_error": "In our tests on 21 metals, its reflectance near 633 nm missed the measured one by 4 percentage points in the median, but by 19 to 28 in copper, TiN and AuAl₂, and in an earlier test by 38 in VN."}, "notes": ["The spectrum is that of independent particles, without local fields or spin–orbit coupling. The free electrons' damping isn't calculated, but taken as 0.1 eV. The transitions between bands are smeared by 0.1 eV, and their lifetimes, which would smooth peaks and dips, are left out.", "A reflectance is a flat surface's at normal incidence, and the colour is that of its mirror reflection in daylight. They and ε are means over polarisations. The film is free-standing and has that mean ε, and the sunlight is AM1.5G. The sphere is far smaller than the wavelength, and a value for a range is a mean over photon energy.", "The lowest plasmon is taken as the first energy at which ε₁ rises through zero with an ε₂ under 2, or under 5 if that zero is sharp. The strongest peak of energy loss can lie far higher. Over 8 eV ε₁ often grazes zero, so the plasmon can be many eV wide, and another zero could have counted. Its energy hasn't been tested against measurement."], "structure": {"cell": {"a": 6.064, "b": 13.814, "c": 6.047}, "sites": [["Sc", "4c", 0, 0.0666, 0.25], ["Sc", "4c", 0, 0.4208, 0.25], ["Sc", "8d", 0.25, 0.25, 0], ["Pt", "4c", 0, 0.8805, 0.25], ["Ga", "4c", 0, 0.6181, 0.25], ["O", "4c", 0, 0.2537, 0.25]], "relaxed_in": "r²SCAN", "starting_structure": "a calculated one from the Alexandria database"}, "values": {"unscreened_plasma_energy_of_free_electrons_eV": 2.35, "least_unscreened_plasma_energy_over_polarisations_eV": 1.14, "polarisation_of_plasmon_and_onset": "along a", "lowest_plasmon_eV": 13.23, "interband_onset_eV": null, "reflectance_percent": {"450 nm": 41, "550 nm": 49, "633 nm": 49, "650 nm": 49}, "permittivity_at_633_nm": {"ε1": 2.2, "ε2": 18}, "interband_ε2": {"0.5 eV": 17, "0.75 eV": 29, "1 eV": 27, "1.25 eV": 26, "1.5 eV": 23, "2 eV": 17, "3 eV": 11, "5 eV": 9.4}, "colour_CIELAB": {"L*": 75, "a*": -3, "b*": 7, "C*": 7}, "sunlight_absorbed_by_an_opaque_piece_percent": 50, "daylight_through_a_10_nm_film_percent": 28, "width_of_hyperbolic_range_eV": 0.1, "absorption_of_a_small_sphere_in_water_um2_per_um3": {"400 to 700 nm": 18, "700 to 1350 nm": 5.4}, "mean_interband_ε2_from_800_to_2500_nm": 25}, "ground_state": {"method": "r²SCAN", "program": "dft", "energy_above_hull_meV_per_atom": 91, "magnetic_order": "none"}, "notes_on_the_results": {"notes": ["The free electrons' plasma energy is 2.35 eV (2.8 along a, 1.1 along b and 2.7 along c). The plasmon is given for light polarised along a, where the crystal conducts best. That polarisation's ε₁ first rises through zero at 0.57 eV, but with an ε₂ of 15 that is too damped to count as a plasmon. The lowest zero that is sharp, or has little loss, is the plasmon at 13.23 eV.", "Up to 8 eV, the mean ε₂ of the transitions between bands has a local peak of 32 at 0.9 eV. For light polarised along a, the ε₂ of the transitions between bands is already over 1 at 0.3 eV, the lowest energy that is looked at, so no onset is given. A clear window, in which it stays under 1 just above the plasmon, is looked for only where the plasmon lies under 5 eV.", "At 633 nm, by axis, ε is 4.3 + 14i along a, −0.79 + 21i along b and 3.0 + 19i along c. Depending on the polarisation, it reflects 43% along a, 55% along b and 50% along c, a contrast of 12 points.", "The absorption of a small sphere of it in water has no strong, clear peak between 0.5 and 5 eV, but rises to 52 μm² per μm³ by 5 eV. The sphere's plasmon needs ε₁ near −3.5 and a small ε₂.", "From 0.3 eV, the lowest energy that is looked at, to 0.40 eV the crystal is hyperbolic: ε₁ is negative for one polarisation and positive for another, and in both larger in size than ε₂. The loss matters least at 0.32 eV, where ε is −51 + 49i along a, 33 + 24i along b and −50 + 39i along c. Its upper end is set by the negative ε₁, and just beyond it ε is −20 + 21i along c."]}, "run_times": {"this_property": ["r²SCAN single point with independent-particle optics (14 atoms, 256 k-points, 207 bands, k·p interpolation between the k-points): 3.9 min on 4 vCPUs (AMD EPYC)."]}}